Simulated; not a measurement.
{"formula": "InAsSe3", "space_group": "Cmc2_1", "property": "electric field gradients and quadrupole couplings", "method": {"name": "r²SCAN+rVV10", "program": "dft", "known_error": "In our tests on 74 crystals, 83 quadrupole couplings of various elements lay typically 10% from the measured ones, and within 25% four times in five, though small ones can be far off."}, "notes": ["The gradients are for atoms at rest. Vzz is the tensor's principal value of largest size. A coupling is the size of eQVzz/h, for the isotope's tabulated quadrupole moment Q (Stone, IAEA, INDC(NDS)-0833, 2021). A site's number counts its element's sites in the structure's order.", "Spin–orbit coupling is left out, which can move the gradients at and beside In. In our tests it moved some heavy elements' by next to nothing, and Bi's in Bi₂Se₃ by over half."], "caution": "Some of these results are doubtful; see the notes after them.", "structure": {"cell": {"a": 3.855, "b": 19.414, "c": 6.598}, "sites": [["In", "4a", 0, 0.162, 0], ["As", "4a", 0, 0.3522, 0.0001], ["Se", "4a", 0, 0.0791, 0.3424], ["Se", "4a", 0, 0.2502, 0.6535], ["Se", "4a", 0, 0.4164, 0.3236]], "relaxed_in": "r²SCAN+rVV10", "starting_structure": "a calculated one from the Alexandria database"}, "values": {"sites": {"In": {"Vzz_1e21_V_per_m2": 3.9, "asymmetry": 0.11, "isotope": "115In", "quadrupole_coupling_size_MHz": 72.7, "highest_NQR_line_MHz": 12.1}, "As": {"Vzz_1e21_V_per_m2": -5.11, "asymmetry": 0.57, "Vzz_axis": "at 30° to its shortest bond (to Se)", "isotope": "75As", "quadrupole_coupling_size_MHz": 38.4, "highest_NQR_line_MHz": 20.2}, "Se1": {"Vzz_1e21_V_per_m2": -18.4, "asymmetry": 0.91}, "Se2": {"Vzz_1e21_V_per_m2": -6.96, "asymmetry": 0.23}, "Se3": {"Vzz_1e21_V_per_m2": 20.6, "asymmetry": 0.09}}}, "ground_state": {"method": "r²SCAN+rVV10", "program": "dft", "energy_above_hull_meV_per_atom": 4, "magnetic_order": "none"}, "notes_on_the_results": {"notes": ["By Löwdin's projections, As's p orbital along the axis of Vzz holds 0.94 electrons, and the two across it 0.89 each on average. These counts move charge from anions to cations, so they compare only between sites with like neighbours, and to about 0.03 electron. In our tests an imbalance of under 0.2 electron followed the gradient poorly.", "Where the asymmetry is near 1, Vzz's sign and axis say little.", "The remaining notes are on the crystal's structure and ground state.", "The crystal's relaxation moved far from the starting structure.", "At its size, the gap in r²SCAN+rVV10 is typically 20 to 40% too narrow, by our tests, and can be under half the real one."]}, "run_times": {"this_property": ["r²SCAN+rVV10 single point with electric field gradients (10 atoms, 144 k-points): 38 s on 4 vCPUs (AMD EPYC).", "r²SCAN+rVV10 single point (10 atoms, 144 k-points): 49 s on 4 vCPUs (AMD EPYC).", "Together these used 5.8 vCPU-minutes."]}}